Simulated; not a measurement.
{"formula": "Sc2Mg2CuAuZn2", "space_group": "P-4m2", "property": "optical response and colour of a metal", "method": {"name": "r²SCAN", "program": "dft", "known_error": "In our tests on 21 metals, its reflectance near 633 nm missed the measured one by 4 percentage points in the median, but by 19 to 28 in copper, TiN and AuAl₂, and in an earlier test by 38 in VN."}, "notes": ["The spectrum is that of independent particles, without local fields or spin–orbit coupling. The free electrons' damping isn't calculated, but taken as 0.1 eV. The transitions between bands are smeared by 0.1 eV, and their lifetimes, which would smooth peaks and dips, are left out.", "A reflectance is a flat surface's at normal incidence, and the colour is that of its mirror reflection in daylight. They and ε are means over polarisations. The film is free-standing and has that mean ε, and the sunlight is AM1.5G. The sphere is far smaller than the wavelength, and a value for a range is a mean over photon energy. The dip is the lowest clear local minimum from 390 to 750 nm, and its place is only rough.", "The lowest plasmon is taken as the first energy at which ε₁ rises through zero with an ε₂ under 2, or under 5 if that zero is sharp. The strongest peak of energy loss can lie far higher. Over 8 eV ε₁ often grazes zero, so the plasmon can be many eV wide, and another zero could have counted. Its energy hasn't been tested against measurement."], "values": {"unscreened_plasma_energy_of_free_electrons_eV": 5.14, "least_unscreened_plasma_energy_over_polarisations_eV": 5.0, "polarisation_of_plasmon_and_onset": "none, as they are those of the mean ε", "lowest_plasmon_eV": 12.75, "interband_onset_eV": null, "reflectance_percent": {"450 nm": 34, "550 nm": 42, "633 nm": 55, "650 nm": 59}, "permittivity_at_633_nm": {"ε1": -4.9, "ε2": 7.8}, "dip_in_reflectance": {"wavelength_nm": 460, "reflectance_percent": 33}, "interband_ε2": {"0.5 eV": 50, "0.75 eV": 51, "1 eV": 35, "1.25 eV": 24, "1.5 eV": 13, "2 eV": 7.5, "3 eV": 12, "5 eV": 7.8}, "plasmonic_quality_−ε1/ε2_at_633_nm": 0.63, "colour_CIELAB": {"L*": 72, "a*": 8, "b*": 11, "C*": 13}, "sunlight_absorbed_by_an_opaque_piece_percent": 38, "daylight_through_a_10_nm_film_percent": 47, "width_of_hyperbolic_range_eV": 0.0, "absorption_of_a_small_sphere_in_water_um2_per_um3": {"400 to 700 nm": 23, "700 to 1350 nm": 5.1}, "mean_interband_ε2_from_800_to_2500_nm": 35}, "structure": {"cell": {"a": 4.598, "c": 6.543}, "sites": [["Sc", "2g", 0, 0.5, 0.2436], ["Mg", "2g", 0, 0.5, 0.7554], ["Cu", "1a", 0, 0, 0], ["Au", "1c", 0.5, 0.5, 0.5], ["Zn", "1b", 0.5, 0.5, 0], ["Zn", "1d", 0, 0, 0.5]], "relaxed_in": "r²SCAN", "starting_structure": "a calculated one from the Open Quantum Materials Database"}, "ground_state": {"method": "r²SCAN", "program": "dft", "energy_above_hull_meV_per_atom": 24, "magnetic_order": "none"}, "notes_on_the_results": {"notes": ["The free electrons' plasma energy is 5.14 eV (5.2 across c and 5.0 along c). The mean ε₁ first rises through zero at 2.39 eV, but with an ε₂ of 7.7 that is too damped to count as a plasmon. The lowest zero that is sharp, or has little loss, is the plasmon at 12.75 eV.", "Up to 8 eV, the mean ε₂ of the transitions between bands has a local peak of 14 at 3.5 eV. It is already over 1 at 0.3 eV, the lowest energy that is looked at, so no onset is given. A clear window, in which it stays under 1 just above the plasmon, is looked for only where the plasmon lies under 5 eV.", "Between 0.5 and 5 eV, a small sphere of it in water absorbs with its most prominent peak at 2.14 eV, where its cross-section for each volume is 29 μm² per μm³ and ε is −2.5 + 7.9i for the polarisation that absorbs most. By 5 eV that cross-section has risen further, to 64. The sphere's plasmon needs ε₁ near −3.5 and a small ε₂."]}, "run_times": {"this_property": ["r²SCAN single point with independent-particle optics (8 atoms, 490 k-points, 245-point k-mesh for the optics, 106 bands, k·p interpolation between the k-points): 72 s on 4 vCPUs (AMD EPYC)."]}}